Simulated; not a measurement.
{"formula": "CrMn2Ir", "space_group": "P4/mmm", "property": "optical response and colour of a metal", "method": {"name": "r²SCAN", "program": "dft", "known_error": "In our tests on 21 metals, its reflectance near 633 nm missed the measured one by 4 percentage points in the median, but by 19 to 28 in copper, TiN and AuAl₂, and in an earlier test by 38 in VN."}, "notes": ["The spectrum is that of independent particles, without local fields or spin–orbit coupling. The free electrons' damping isn't calculated, but taken as 0.1 eV. The transitions between bands are smeared by 0.1 eV, and their lifetimes, which would smooth peaks and dips, are left out.", "A reflectance is a flat surface's at normal incidence, and the colour is that of its mirror reflection in daylight. They and ε are means over polarisations. The film is free-standing and has that mean ε, and the sunlight is AM1.5G. The sphere is far smaller than the wavelength, and a value for a range is a mean over photon energy. The dip is the lowest clear local minimum from 390 to 750 nm, and its place is only rough.", "These are the figures of the magnetic order that is given, and can change much with that order. The plasma energy and colour can be far off if the moments are false.", "The lowest plasmon is taken as the first energy at which ε₁ rises through zero with an ε₂ under 2, or under 5 if that zero is sharp. The strongest peak of energy loss can lie far higher. Over 8 eV ε₁ often grazes zero, so the plasmon can be many eV wide, and another zero could have counted. Its energy hasn't been tested against measurement.", "The remaining notes are on the crystal's structure and ground state.", "r²SCAN puts the magnetic metals Cr, Fe and Co too low in energy beside many of their compounds, so one that has been made can seem unstable, most of all where that element is among its competing phases.", "r²SCAN can give a metal moments that are too large, or that the real one lacks, and can choose the wrong order.", "r²SCAN's large moments on Mn made several metals' volumes over 5% too large in our tests."], "caution": "The crystal's structure or ground state is in some doubt; see the notes after the results.", "values": {"unscreened_plasma_energy_of_free_electrons_eV": 4.24, "least_unscreened_plasma_energy_over_polarisations_eV": 3.62, "polarisation_of_plasmon_and_onset": "along c", "lowest_plasmon_eV": 19.15, "interband_onset_eV": null, "reflectance_percent": {"450 nm": 50, "550 nm": 52, "633 nm": 51, "650 nm": 51}, "permittivity_at_633_nm": {"ε1": 7.3, "ε2": 21}, "dip_in_reflectance": {"wavelength_nm": 480, "reflectance_percent": 48}, "interband_ε2": {"0.5 eV": 19, "0.75 eV": 19, "1 eV": 25, "1.25 eV": 31, "1.5 eV": 23, "2 eV": 21, "3 eV": 20, "5 eV": 11}, "colour_CIELAB": {"L*": 77, "a*": 0, "b*": 1, "C*": 1}, "sunlight_absorbed_by_an_opaque_piece_percent": 46, "daylight_through_a_10_nm_film_percent": 20, "width_of_hyperbolic_range_eV": 0.0, "absorption_of_a_small_sphere_in_water_um2_per_um3": {"400 to 700 nm": 11, "700 to 1350 nm": 4.6}, "mean_interband_ε2_from_800_to_2500_nm": 24}, "structure": {"cell": {"a": 4.133, "c": 3.282}, "sites": [["Cr", "1a", 0, 0, 0], ["Mn", "2e", 0, 0.5, 0.5], ["Ir", "1c", 0.5, 0.5, 0]], "relaxed_in": "r²SCAN", "starting_structure": "a calculated one from the Alexandria database"}, "ground_state": {"method": "r²SCAN", "program": "dft", "energy_above_hull_meV_per_atom": 7, "magnetic_order": "ferrimagnetic"}, "notes_on_the_results": {"notes": ["The free electrons' plasma energy is 4.24 eV (3.6 across c and 5.3 along c). The plasmon is given for light polarised along c, where the crystal conducts best. That polarisation's ε₁ first rises through zero at 1.50 eV, but with an ε₂ of 21 that is too damped to count as a plasmon. The lowest zero that is sharp, or has little loss, is the plasmon at 19.15 eV.", "Up to 8 eV, the mean ε₂ of the transitions between bands has a local peak of 31 at 1.2 eV. For light polarised along c, the ε₂ of the transitions between bands is already over 1 at 0.3 eV, the lowest energy that is looked at, so no onset is given. A clear window, in which it stays under 1 just above the plasmon, is looked for only where the plasmon lies under 5 eV.", "At 633 nm, depending on the polarisation, it reflects 53% across c and 46% along c, a contrast of 6 points by the unrounded values.", "The absorption of a small sphere of it in water has no strong, clear peak between 0.5 and 5 eV, but rises to 44 μm² per μm³ by 5 eV. The sphere's plasmon needs ε₁ near −3.5 and a small ε₂.", "From 0.61 eV to 1.50 eV, ε₁ is negative for one polarisation and positive for another, and that is the widest of several such stretches. But to count as hyperbolic it has to be larger in size than ε₂ in both, and no such range is 0.05 eV wide. Within that stretch it comes nearest at 0.76 eV, where ε is 14 + 19i across c and −22 + 31i along c.", "The remaining notes are on the crystal's structure and ground state.", "The crystal's relaxation moved far from the starting structure.", "The crystal lies 7 meV per atom above another structure of this formula, one built by analogy with a form of CrMn₂Co, in space group Fm-3m."]}, "run_times": {"this_property": ["r²SCAN single point with independent-particle optics (4 atoms, 3,584 k-points, 896-point k-mesh for the optics, 74 bands, k·p interpolation between the k-points, spin-polarised): 96 s on 4 vCPUs (AMD EPYC)."]}}